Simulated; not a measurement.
{"formula": "CsRbVSe3", "space_group": "C2/m", "property": "refractive index and optical absorption", "method": {"name": "r²SCAN+rVV10 by independent particles, moved to HSE06's gap, without excitons, local fields, phonons or spin–orbit coupling", "program": "dft", "known_error": "We have no test on magnets, and in our tests on 54 other crystals with direct gaps over 1.2 eV, it missed the refractive index measured below the gap by 3% on average."}, "notes": ["HSE06 can open a false gap in a magnetic chalcogenide, pnictide or intermetallic compound of V, Cr, Fe, Co or Ni that is really a metal, or make a real gap far too wide: in one of our tests three times the measured one.", "The onsets share the error of HSE06's gap. In our tests on 44 magnetic insulators of 3d metals, HSE06 missed the measured gap, mostly an edge of absorption, by 0.7 eV on average, and was usually too wide.", "The remaining notes are on the crystal's structure and ground state.", "Without a U, the gap in r²SCAN+rVV10 of a compound with moments on an open d shell can be several times too narrow.", "r²SCAN+rVV10 can choose the wrong magnetic order, or give one to a crystal that really has none."], "caution": "Some of these results are doubtful; see the notes after them.", "values": {"refractive_index_at_long_wavelengths": 2.11, "electronic_permittivity": 4.46, "refractive_index_at_589_nm": 2.27, "refractive_index_at_589_nm_by_polarisation": {"along b": 2.04, "at 14° from a": 2.3, "at 51° from c": 2.44}, "birefringence_at_long_wavelengths": 0.272, "birefringence_at_589_nm": 0.4, "abbe_number": null, "onset_of_direct_absorption_at_1_per_μm_eV": 2.41, "onset_above_band_gap_eV": 0.16, "onset_of_direct_absorption_at_10_per_μm_eV": 3.29, "direct_absorption_at_589_nm_per_μm": 0, "efficiency_of_an_ideal_solar_cell_0.5_μm_thick_by_direct_absorption_percent": 10.6}, "structure": {"cell": {"a": 13.909, "b": 7.296, "c": 10.139, "beta": 126.08}, "sites": [["Cs", "4i", 0.2065, 0, 0.8219], ["Rb", "4i", 0.4159, 0, 0.6446], ["V", "4i", 0.1096, 0, 0.1704], ["Se", "4g", 0, 0.2538, 0], ["Se", "4i", 0.1099, 0, 0.3943], ["Se", "4i", 0.2975, 0, 0.2379]], "relaxed_in": "r²SCAN+rVV10", "starting_structure": "a calculated one from the Open Quantum Materials Database"}, "ground_state": {"method": "r²SCAN+rVV10", "program": "dft", "energy_above_hull_meV_per_atom": 9, "magnetic_order": "antiferromagnetic"}, "notes_on_the_results": {"notes": ["Every transition is moved up by 1.45 eV, which makes the least direct gap 2.30 eV, as in HSE06. The band gap in HSE06 is 2.25 eV, and without phonons nothing is absorbed between the two.", "The transition across r²SCAN+rVV10's least direct gap is forbidden or nearly so: its Kane energy 2|p|²/m is under 0.01 eV. The first transition at that point whose mean Kane energy is 1 eV or more lies 1.88 eV higher.", "Some polarisation reaches 1 per μm at 2.40 eV, and at 2.84 eV all of them do, a spread of 0.45 eV. The first polarisation lies nearly perpendicular to the ab plane and the last nearly perpendicular to the ac plane, 84° apart. In between, the strongest absorption falls back to 0.55 per μm, at 2.67 eV.", "Up to 9 eV, the mean ε₂, smoothed by 0.1 eV, has peaks of 2.8 at 3.5 eV, 7.1 at 4.2 eV, 3.9 at 5.8 eV and 4.2 at 6.6 eV.", "The mean index rises by 0.1150 from 656 to 486 nm, for an Abbe number of 11.0, which doesn't count, since the crystal absorbs at or near those wavelengths.", "Sunlight (AM1.5G) offers 9.7 mA/cm² above the band gap of 2.25 eV, of which a film 500 nm thick on a mirror, with no reflection at its front, absorbs 6.0. With only the radiative loss of a perfect absorber with that gap, a film's efficiency would be 10.6%. That is as uncertain as the absorption near the edge.", "The shift exceeds the gap that it corrects, so the strength of the absorption near the edge is uncertain. Where that absorption is strong, the index is uncertain too, even at long wavelengths. In a magnet one shift for all transitions is crude, and those within an ion's own shell, which colour many such crystals, are missing."]}, "run_times": {"this_property": ["HSE06 single point with band energies (24 atoms, 12 k-points, bands at 6 k-points, spin-polarised): 81 s on 32 vCPUs (Intel Xeon).", "r²SCAN+rVV10 single point with independent-particle optics (24 atoms, 64 k-points, 320 bands, k·p interpolation between the k-points, spin-polarised): 8.9 min on 16 vCPUs (Intel Xeon).", "r²SCAN+rVV10 single point with independent-particle optics (24 atoms, 64 k-points, 1 k-point for the optics, 60 empty bands, spin-polarised): 4.4 min on 16 vCPUs (AMD EPYC).", "Together these used 4.3 vCPU-hours."]}}